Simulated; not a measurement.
{"formula": "Hf5C4O", "space_group": "C2/m", "property": "plasma frequency and Fermi velocity", "method": {"name": "r²SCAN", "program": "The DFT code and BoltzTraP2 26.3.1", "known_error": "In our tests on 28 metals, its plasma frequencies missed the measured ones by 13% in the median and were mostly too high, most of all in the magnets Fe and FeSn, at 1.7 and 2.6 times the measured."}, "notes": ["BoltzTraP2 interpolated the bands from 3494 irreducible k-points. The sums over the Fermi surface are at 300 K, without spin–orbit coupling. The plasma frequency is Drude's, unscreened. All electrons are taken to have one mean free path λ, which isn't calculated. Correlations that make electrons heavier are left out."], "values": {"plasma_frequency_eV": 5.05, "rms_fermi_velocity_1e5_m_per_s": 7.54, "resistivity_times_mean_free_path_1e-16_ohm_m2": 15.0, "lowest_plasma_frequency_eV": 4.4, "highest_plasma_frequency_eV": 5.56, "resistivity_times_mean_free_path_along_best_axis_1e-16_ohm_m2": 12.3, "resistivity_times_mean_free_path_along_worst_axis_1e-16_ohm_m2": 19.7}, "structure": {"cell": {"a": 10.836, "b": 3.27, "c": 8.021, "beta": 119.44}, "sites": [["Hf", "2a", 0, 0, 0], ["Hf", "4i", 0.2038, 0, 0.8078], ["Hf", "4i", 0.396, 0, 0.6083], ["C", "4i", 0.2016, 0, 0.3049], ["C", "4i", 0.4002, 0, 0.1036], ["O", "2c", 0, 0, 0.5]], "relaxed_in": "r²SCAN", "starting_structure": "a calculated one from the Alexandria database"}, "ground_state": {"method": "r²SCAN", "program": "dft", "energy_above_hull_meV_per_atom": 15, "magnetic_order": "none"}, "notes_on_the_results": {"notes": ["The plasma frequency is 5.56 eV at 2° from a, 5.13 along b and 4.40 at 2° from the normal to the ab plane, with a root mean square of 5.05. On their own k-mesh, these sums have 0.21 states per eV and atom at the Fermi level.", "The resistivity times λ is 12.3 × 10⁻¹⁶ Ω m² at 4° from a, 14.6 along b and 19.7 at 4° from the normal to the ab plane, with a harmonic mean of 15.0."]}, "run_times": {"this_property": ["r²SCAN single point with band energies, 8 runs (10 atoms, 400 k-points): from 11 s (bands at 184 k-points) to 41 s (bands at 1,747 k-points) on 16 vCPUs, summing to 3.2 min.", "BoltzTraP2, band interpolation and Boltzmann transport, 3 runs (10 atoms, 4 bands): from 8 s (184 irreducible k-points) to 11 s (1,256 irreducible k-points) on 4 vCPUs (AMD EPYC), summing to 27 s.", "BoltzTraP2, band interpolation and Boltzmann transport (10 atoms, 4 bands, 3,494 irreducible k-points): 33 s on 32 vCPUs (AMD EPYC).", "Together these used 70 vCPU-minutes."]}}